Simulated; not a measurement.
{"what": "The least recoil energy that knocks Fe off a surface, as in sputtering and in the ion step of plasma atomic layer etching", "surface": "bare Fe(110)", "kick": "It's given to the Fe atom, along the outward normal.", "series": "Other records change the material, its ending, the modifier, its coverage, the kicked atoms or the angle.", "method": "Born–Oppenheimer molecular dynamics in plane-wave PAW DFT, with r²SCAN in VASP, a cutoff of 400 eV and no dipole correction. It has a shifted 2×2 mesh, Gaussian smearing of 0.2 eV, whose free energy it follows, and the PAW file Fe.", "search": "The kicked atoms are given one common velocity, and the rest start still, at 0 K. Velocity Verlet moves them on VASP's forces, with no thermostat and a time step that keeps each move under about 0.1 Å. As bonds stretch, the electrons are solved again from spin-polarised starts, and a lower state is taken. A trial near the threshold then goes back to about where that state became the lower. The energy that it still gains is added to the outward motion of the kicked atoms and their ligands. A trial ends once the leading atom has turned back, or has come clear, with whatever it carries, by 2.5 Å more than the covalent radii's sum and at least 4 Å, or by 0.8 Å less once it's over the whole slab and pulled by under 0.2 eV/Å. One that does neither in 1.6 ps or 700 steps, or that nears the slab's next image, counts as not leaving. One that is clear counts as leaving if it has energy to spare. That is its kinetic energy along the normal, less the binding that remains and the numerical drift of the total energy, of which a hot molecule, or one with atoms that weren't kicked, is charged only its rise's share. The binding comes from the slab and the fragment calculated apart, each neutral and as it stands. Kicks are tried until one that takes it off and one that doesn't lie within 6%. That assumes that a stronger kick never does less, which can fail where the atom runs into others or can take them with it. Where that seemed likely, a weaker kick was tried too.", "limits": "This is one site and one direction, and counts only the first flight. What leaves is taken to be neutral, and the electrons stay in their lowest state that was found. Their total spin is free to change, which a real flight may be too quick for, and would then cost more. There are no vibrations, which would spread the threshold, and no spin–orbit coupling, which would lower it for a heavy open-shell atom. It isn't the ion energy at which sputtering begins, since an ion passes on only part of its energy, and that has to be turned outwards.", "check_against_measurements": "Three thresholds in r²SCAN were checked against electron-beam damage. A threshold's largest part is the energy to free an atom, which was checked by 24 elements' cohesive energies, without zero-point or spin–orbit terms. In r²SCAN those are a mean of 0.36 eV (6%) off, and the differences between elements 0.51 eV (25%), of which 94% have the right sign. The three thresholds meet the marks that were set beforehand, but those differences miss theirs, of 20%, so a comparison between elemental solids is rough. Fe's own cohesive energy is 4.64 eV, 8.5% over the measured one (Kittel, 2005).", "slab": "Fe₆₀, over 69 Å². The slab was cut from the bulk crystal, with 5 atomic layers. The lowest 2 are held at the bulk's places. Its lattice is r²SCAN+rVV10's, from our DFT code. Its free atoms were relaxed in r²SCAN in VASP, to a largest force of 0.04 eV/Å. The relaxation was local, and in this one cell, so it can miss a reconstruction of the real face.", "threshold_in_r²SCAN": {"eV": 5.94, "between_eV": [5.887, 6.211], "found": "where the spare energy vanishes, by interpolation", "the_Fe_leaves_just_above_it_as": "Fe", "ratio_to_the_frozen_removal_energy": 1.07}, "the_kicked_atoms": {"about": "In r²SCAN, before the kick. Bonds are judged by distance, up to 1.25 times the covalent radii's sum, but none is counted between a compound's cations, and only one for an H on a non-metal. Bader's charges scatter by about 0.1 e between like atoms.", "kicked_mass_Da": 55.8, "depth_of_the_Fe_under_the_highest_atom_Å": 0.0, "bonds_to_the_rest_Å": {"Fe–Fe": [2.45, 2.45, 2.47, 2.47, 2.47, 2.47, 2.84, 2.84, 2.85, 2.85]}, "Bader_charges_e": {"the_kicked_Fe": -0.02, "mean_of_the_atoms_that_hold_it": {"Fe": 0.0}}, "the_slab's_moment_μB": 163.77}, "frozen_removal_energy": {"about": "The energy to take the kicked atoms far away with every atom frozen, theirs and the slab's, as single points on the r²SCAN structure. The slab and the free atoms are each neutral, and each the lowest that a few starting spins led to. The other methods start from r²SCAN's electronic states, and only rVV10 has long-range dispersion. Nothing relaxes, so it's more than a desorption energy.", "eV": {"r²SCAN": 5.54, "r²SCAN+rVV10": 5.82, "PBEsol": 6.83, "RPBE": 5.13}, "the_methods": "agree that it costs energy", "spread_eV": 1.7, "spread_%_of_r²SCAN's": 30.7, "moments_in_r²SCAN_μB": {"free Fe": 4, "the slab that is left": 161.84}, "note": "The slab that is left has 145.9 μB in PBEsol and 148.2 μB in RPBE."}, "trials_in_r²SCAN": [{"kick_eV": 5.887, "outcome": "Fe comes clear, but would fall back", "after_fs": 236, "steps_calculated": 63, "highest_rise_Å": 4.56, "kinetic_energy_along_the_normal_eV": 0.08, "binding_that_remains_eV": 0.2, "spare_eV": -0.05, "gained_by_changes_of_spin_state_eV": 0.05, "drift_of_the_total_energy_%_of_the_kick": -1.2}, {"kick_eV": 6.211, "outcome": "Fe leaves", "after_fs": 184, "steps_calculated": 56, "highest_rise_Å": 4.65, "kinetic_energy_along_the_normal_eV": 0.44, "binding_that_remains_eV": 0.18, "spare_eV": 0.29, "gained_by_changes_of_spin_state_eV": 0.02, "drift_of_the_total_energy_%_of_the_kick": -0.5}, {"kick_eV": 8.057, "outcome": "Fe leaves", "after_fs": 124, "steps_calculated": 53, "highest_rise_Å": 4.72, "kinetic_energy_along_the_normal_eV": 2.3, "binding_that_remains_eV": 0.18, "spare_eV": 2.2, "gained_by_changes_of_spin_state_eV": 0.04, "drift_of_the_total_energy_%_of_the_kick": -1.1}], "the_slowest_flight_that_left": {"about": "In r²SCAN, after the kick of 6.211 eV. The rise, the kinetic energy and the pull are along the normal, for the centre of mass of the kicked atoms with any ligands that hung on them, less any that have broken away. Their moment is that within the PAW spheres, which hold only part of it.", "columns": ["fs", "rise_Å", "kinetic_energy_eV", "the_cell's_potential_energy_eV", "pull_back_eV_per_Å", "moment_μB"], "rows": [[12.84, 0.59, 5.78, 0.43, 1.19, 3.15], [23.13, 1.03, 5.12, 1.07, 1.72, 3.27], [36.52, 1.57, 4.14, 1.98, 1.87, 3.41], [48.97, 2.01, 3.26, 2.76, 1.99, 3.49], [66.27, 2.55, 2.3, 3.57, 1.67, 3.52], [87.11, 3.08, 1.53, 4.34, 1.25, 3.59], [108.23, 3.52, 1.05, 4.88, 0.89, 3.63], [139.37, 4.05, 0.66, 5.27, 0.58, 3.66], [173.0, 4.51, 0.47, 5.42, 0.28, 3.65]], "hardest_pull_eV_per_Å": 2.06, "at_a_rise_of_Å": 1.84, "as_Fe_comes_clear": {"angle_from_the_normal_deg": 0, "kinetic_energy_of_its_sideways_motion_eV": 0.0, "kinetic_energy_of_the_slab_eV": 0.26, "largest_move_of_an_atom_of_the_slab_Å": 0.39}}, "least_energy_of_a_particle_that_could_give_the_kick": {"about": "By the kinematics of one elastic head-on collision, from the r²SCAN threshold. They hold only for one direct hit from behind the atom, as by an electron that has crossed a thin foil, and aren't thresholds for a plasma's ions.", "an_ion_eV": {"He": 23.8, "Ne": 7.61, "Ar": 6.11, "Kr": 6.19, "Xe": 7.09}, "an_electron_keV": 134.0}, "tests_of_the_method": {"The frozen removal energy in r²SCAN on a shifted 4×5 mesh": {"eV": 5.54, "difference_eV": 0.0, "difference_%": 0.0}, "The frozen removal energy in r²SCAN with harder or semicore PAW files at 600 eV": {"eV": 5.58, "difference_eV": 0.03, "difference_%": 0.6}}, "structure": {"about": "In Å, with atoms counted from 0.", "cell": [[9.469, 0.0, 0.0], [-3.443, 7.304, 0.0], [0.0, 0.0, 22.1]], "symbols": ["Fe", "Fe", "Fe", "Fe", "Fe", "Fe", "Fe", "Fe", "Fe", "Fe", "Fe", "Fe", "Fe", "Fe", "Fe", "Fe", "Fe", "Fe", "Fe", "Fe", "Fe", "Fe", "Fe", "Fe", "Fe", "Fe", "Fe", "Fe", "Fe", "Fe", "Fe", "Fe", "Fe", "Fe", "Fe", "Fe", "Fe", "Fe", "Fe", "Fe", "Fe", "Fe", "Fe", "Fe", "Fe", "Fe", "Fe", "Fe", "Fe", "Fe", "Fe", "Fe", "Fe", "Fe", "Fe", "Fe", "Fe", "Fe", "Fe", "Fe"], "positions": [[-0.43, 4.261, 2.0], [0.0, 6.695, 2.0], [1.291, 0.609, 2.0], [1.722, 3.043, 2.0], [2.152, 5.478, 2.0], [3.874, 1.826, 2.0], [4.304, 4.261, 2.0], [4.734, 6.695, 2.0], [6.026, 0.609, 2.0], [6.456, 3.043, 2.0], [-2.582, 5.478, 2.0], [-0.861, 1.826, 2.0], [0.861, 4.869, 4.019], [4.734, 0.0, 4.019], [2.582, 1.217, 4.019], [3.013, 3.652, 4.019], [3.443, 6.087, 4.019], [5.165, 2.435, 4.019], [5.595, 4.869, 4.019], [0.0, 0.0, 4.019], [7.317, 1.217, 4.019], [-1.722, 3.652, 4.019], [-1.291, 6.087, 4.019], [0.43, 2.435, 4.019], [2.152, 5.478, 6.041], [6.025, 0.609, 6.041], [3.874, 1.826, 6.041], [4.303, 4.261, 6.041], [4.735, 6.695, 6.041], [6.456, 3.043, 6.041], [-2.582, 5.478, 6.041], [1.291, 0.609, 6.041], [-0.861, 1.826, 6.041], [-0.431, 4.261, 6.041], [0.001, 6.695, 6.041], [1.722, 3.043, 6.041], [3.443, 6.087, 8.072], [7.317, 1.217, 8.072], [5.164, 2.435, 8.072], [5.596, 4.869, 8.072], [0.0, 0.0, 8.071], [-1.722, 3.652, 8.071], [-1.292, 6.087, 8.072], [2.583, 1.217, 8.072], [0.43, 2.435, 8.072], [0.861, 4.869, 8.072], [4.734, 0.0, 8.071], [3.013, 3.652, 8.071], [4.735, 6.694, 10.064], [-0.861, 1.826, 10.064], [6.456, 3.042, 10.064], [-2.582, 5.478, 10.064], [1.291, 0.61, 10.064], [-0.431, 4.262, 10.064], [0.0, 6.694, 10.064], [3.874, 1.826, 10.064], [1.722, 3.042, 10.064], [2.152, 5.478, 10.064], [6.025, 0.61, 10.064], [4.304, 4.262, 10.064]], "held_atoms": [0, 1, 2, 3, 4, 5, 6, 7, 8, 9, 10, 11, 12, 13, 14, 15, 16, 17, 18, 19, 20, 21, 22, 23], "kicked_atoms": [48], "direction_of_the_kick": [0, 0, 1], "moves_of_over_0.2_Å_by_the_end_of_the_trial_at_6.211_eV": {"Fe 36": [0.02, 0.0, 0.23], "Fe 40": [-0.02, -0.01, 0.23], "Fe 48": [0.0, 0.01, 4.65], "Fe 52": [0.23, 0.1, 0.29], "Fe 53": [-0.17, -0.08, 0.16], "Fe 55": [0.17, 0.07, 0.16], "Fe 57": [-0.22, -0.11, 0.29]}}, "run_times": ["r²SCAN relaxation in VASP (60 atoms): 1,885 s on 32 vCPUs (AMD EPYC).", "single point in VASP (r²SCAN), 9 runs (59 to 60 atoms): 1,135 to 9,144 s each on 32 vCPUs (AMD EPYC, Intel Xeon).", "single points of a free atom or molecule in VASP, in several spin states (r²SCAN), 2 runs (1 atoms): 598 to 1,603 s each on 16 vCPUs (AMD EPYC).", "a leg of a r²SCAN trajectory in VASP, 16 runs (60 atoms): 4,099 to 13,260 s each on 32 vCPUs (AMD EPYC, Intel Xeon).", "single points in VASP (r²SCAN, r²SCAN+rVV10, PBEsol, RPBE), 2 runs (59 to 60 atoms): 1,401 to 1,469 s each on 32 vCPUs (AMD EPYC, Intel Xeon).", "single points of a free atom or molecule in VASP, in several spin states (r²SCAN, r²SCAN+rVV10, PBEsol, RPBE) (1 atoms): 677 s on 16 vCPUs (AMD EPYC).", "r²SCAN single point in VASP, with Bader's charges by critic2 (60 atoms): 924 s on 32 vCPUs (AMD EPYC)."]}